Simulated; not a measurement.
{"formula": "YCuSnSe3", "space_group": "P2_1/m", "property": "elastic stiffness", "method": {"name": "r²SCAN, from the stresses under strains of about 1% with the atoms relaxed, at 0 K", "program": "dft", "known_error": "In our tests of r²SCAN on semiconductors and insulators without moments, the bulk modulus was typically 6% from the measured one (167 crystals), and the shear modulus 4%, mostly too high (57)."}, "notes": ["The constants are the independent ones, in Voigt's notation, with x along a and y in the plane of a and b.", "The first three moduli are a polycrystal's, as Hill's means of Reuss's and Voigt's bounds, and they give the sound speeds and the Debye temperature. The hydrostatic bulk modulus is a single crystal's, in the limit of zero pressure. The minimum conductivity is Cahill's estimate of what vibrations alone would carry in the same solid fully disordered, at high temperature, and isn't the crystal's.", "An elastically stable crystal can still have unstable vibrations.", "The values leave out spin–orbit coupling.", "The remaining notes are on the crystal's structure and ground state.", "r²SCAN puts Cu's and Ag's filled d levels too high, so such a compound's gap is typically 0.6 to 1.1 eV too narrow, and can close."], "structure": {"cell": {"a": 4.146, "b": 10.649, "c": 6.991, "beta": 106.7}, "sites": [["Y", "2a", 0, 0, 0], ["Cu", "2e", 0.4377, 0.25, 0.9417], ["Sn", "2e", 0.6023, 0.25, 0.5153], ["Se", "2e", 0.0638, 0.25, 0.158], ["Se", "4f", 0.3651, 0.0658, 0.724]], "relaxed_in": "r²SCAN", "starting_structure": "a calculated one from the Alexandria database"}, "values": {"bulk_modulus_GPa": 37.8, "shear_modulus_GPa": 19.5, "young_modulus_GPa": 50.0, "poisson_ratio": 0.28, "elastically_stable": true, "elastic_constants_GPa": {"C11": 69.6, "C12": 11.2, "C13": 24.7, "C22": 85.3, "C23": 27.1, "C33": 62.5, "C44": 8.7, "C55": 26.2, "C66": 22.8, "C15": -6.6, "C25": 0.7, "C35": -2.4, "C46": 2.9}, "density_g_per_cm3": 5.71, "hydrostatic_bulk_modulus_GPa": 37.5, "bulk_modulus_bounds_GPa": [37.5, 38.2], "shear_modulus_bounds_GPa": [17.2, 21.8], "universal_anisotropy_index": 1.4, "bulk_over_shear_modulus": 1.94, "young_moduli_along_x_y_z_GPa": [58.6, 73.4, 47.3], "linear_compressibilities_along_x_y_z_per_TPa": [10.3, 7.56, 8.76], "longitudinal_sound_speed_km_per_s": 3.35, "transverse_sound_speed_km_per_s": 1.85, "mean_sound_speed_km_per_s": 2.06, "debye_temperature_K": 211, "minimum_lattice_thermal_conductivity_W_per_m_K": 0.46}, "ground_state": {"method": "r²SCAN", "program": "dft", "energy_above_hull_meV_per_atom": 31, "magnetic_order": "none"}, "run_times": {"this_property": ["r²SCAN relaxation in a fixed cell for the elastic constants, 9 runs (12 atoms, 64 k-points): from 9 s (4 steps) to 26 s (5 steps) on 16 vCPUs, summing to 2.7 min."]}}